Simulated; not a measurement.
{"formula": "Ti2CuZn8", "space_group": "C2/m", "property": "plasma frequency and Fermi velocity", "method": {"name": "r²SCAN", "program": "The DFT code and BoltzTraP2 26.3.1", "known_error": "In our tests on 28 metals, its plasma frequencies missed the measured ones by 13% in the median and were mostly too high, most of all in the magnets Fe and FeSn, at 1.7 and 2.6 times the measured."}, "notes": ["BoltzTraP2 interpolated the bands from 1472 irreducible k-points. The sums over the Fermi surface are at 300 K, without spin–orbit coupling. The plasma frequency is Drude's, unscreened. All electrons are taken to have one mean free path λ, which isn't calculated. Correlations that make electrons heavier are left out.", "These are the figures of the magnetic order that is given, and can change much with that order.", "The remaining notes are on the crystal's structure and ground state.", "r²SCAN can give a metal moments that are too large, or that the real one lacks, and can choose the wrong order."], "structure": {"cell": {"a": 14.224, "b": 4.015, "c": 5.604, "beta": 100.99}, "sites": [["Ti", "4i", 0.2762, 0, 0.3538], ["Cu", "2a", 0, 0, 0], ["Zn", "4i", 0.0902, 0, 0.4328], ["Zn", "4i", 0.1625, 0, 0.8859], ["Zn", "4i", 0.3556, 0, 0.8426], ["Zn", "4i", 0.4673, 0, 0.268]], "relaxed_in": "r²SCAN", "starting_structure": "a calculated one from the Alexandria database"}, "values": {"plasma_frequency_eV": 3.61, "rms_fermi_velocity_1e5_m_per_s": 4.57, "resistivity_times_mean_free_path_1e-16_ohm_m2": 18.7, "lowest_plasma_frequency_eV": 2.95, "highest_plasma_frequency_eV": 4.45, "resistivity_times_mean_free_path_along_best_axis_1e-16_ohm_m2": 12.2, "resistivity_times_mean_free_path_along_worst_axis_1e-16_ohm_m2": 27.2}, "ground_state": {"method": "r²SCAN", "program": "dft", "energy_above_hull_meV_per_atom": 82, "magnetic_order": "antiferromagnetic"}, "notes_on_the_results": {"notes": ["The plasma frequency is 4.45 eV along b, 3.24 at 28° from [10−1] and 2.95 at 19° from [101], with a root mean square of 3.61. On their own k-mesh, these sums have 0.34 states per eV and atom at the Fermi level.", "The resistivity times λ is 12.2 × 10⁻¹⁶ Ω m² along b, 23.9 at 21° from [10−1] and 27.2 at 27° from [101], with a harmonic mean of 18.7."]}, "run_times": {"this_property": ["r²SCAN single point with band energies, 9 runs (22 atoms, 324 k-points, spin-polarised): from 70 s (bands at 69 k-points) to 5.3 min (bands at 514 k-points) on 16 vCPUs, summing to 25 min.", "BoltzTraP2, band interpolation and Boltzmann transport, 4 runs (22 atoms, 20 bands): from 4 s (69 irreducible k-points) to 29 s (1,472 irreducible k-points) on 4 vCPUs (Intel Xeon), summing to 45 s.", "Together these used 6.8 vCPU-hours."]}}